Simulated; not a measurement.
{"formula": "LiAcCd2O4", "space_group": "Cmcm", "property": "refractive index and optical absorption", "method": {"name": "r²SCAN by independent particles, moved to HSE06's gap, without excitons, local fields, phonons or spin–orbit coupling", "program": "dft", "known_error": "In our tests on 54 crystals with direct gaps over 1.2 eV, it missed the refractive index measured below the gap by 3% on average, while Abbe numbers were about a quarter too high, and absorption near the edge was often only half the measured."}, "notes": ["The onsets share the error of HSE06's gap. In our tests on 31 oxides and halides of Zn, Cd, Ga, In, Ge, Sn or Sb, HSE06's gap was nearly always narrower than the measured one, by 0.55 eV on average.", "The remaining notes are on the crystal's structure and ground state.", "The gap of an oxide of Zn, Cd, In or tetravalent Sn in r²SCAN is often half the real one."], "values": {"refractive_index_at_long_wavelengths": 2.08, "electronic_permittivity": 4.34, "refractive_index_at_589_nm": 2.15, "refractive_index_at_589_nm_by_polarisation": {"along a": 2.19, "along b": 2.12, "along c": 2.14}, "birefringence_at_long_wavelengths": 0.056, "birefringence_at_589_nm": 0.069, "abbe_number": 21, "onset_of_direct_absorption_at_1_per_μm_eV": 3.29, "onset_above_band_gap_eV": 0.55, "onset_of_direct_absorption_at_10_per_μm_eV": 3.99, "direct_absorption_at_589_nm_per_μm": 0, "efficiency_of_an_ideal_solar_cell_0.5_μm_thick_by_direct_absorption_percent": 2.0}, "structure": {"cell": {"a": 3.484, "b": 11.147, "c": 11.079}, "sites": [["Li", "4c", 0, 0.1597, 0.25], ["Cd", "8f", 0, 0.3692, 0.5511], ["Ac", "4c", 0, 0.8912, 0.25], ["O", "4a", 0, 0, 0], ["O", "4c", 0, 0.5641, 0.25], ["O", "8f", 0, 0.2742, 0.1249]], "relaxed_in": "r²SCAN", "starting_structure": "a calculated one from the Alexandria database"}, "ground_state": {"method": "r²SCAN", "program": "dft", "energy_above_hull_meV_per_atom": 33, "magnetic_order": "none"}, "notes_on_the_results": {"notes": ["Every transition is moved up by 0.85 eV, which makes the least direct gap 2.81 eV, as in HSE06. The band gap in HSE06 is 2.74 eV, and without phonons nothing is absorbed between the two.", "The transition across r²SCAN's least direct gap, at Γ, is forbidden or nearly so: its Kane energy 2|p|²/m is under 0.01 eV. The first transition at that point whose mean Kane energy is 1 eV or more lies 0.48 eV higher.", "Direct absorption that is under 1 per μm, but can still matter in a thick piece, begins at the least direct gap of 2.81 eV.", "Some polarisation reaches 1 per μm at 3.20 eV, and at 3.62 eV all of them do, a spread of 0.42 eV. By axis, it is first reached at 3.20 eV along a, 3.62 eV along b and 3.28 eV along c.", "Up to 10 eV, the mean ε₂, smoothed by 0.1 eV, has a peak of 4.6 at 7.4 eV.", "Sunlight (AM1.5G) offers 3.6 mA/cm² above the band gap of 2.74 eV, of which a film 500 nm thick on a mirror, with no reflection at its front, absorbs 0.9 by direct transitions. With only the radiative loss of a perfect absorber with that gap, a film's efficiency would be 2.0%."]}, "run_times": {"this_property": ["HSE06 single point with band energies (16 atoms, 40 k-points, bands at 4 k-points): 24 s on 32 vCPUs (Intel Xeon).", "r²SCAN single point with independent-particle optics, 2 runs (16 atoms, 80 k-points): 80 s (1 k-point for the optics, 47 empty bands) and 24 min (72 empty bands, k·p interpolation between the k-points) on 4 vCPUs (Intel Xeon).", "Together these used 1.9 vCPU-hours."]}}